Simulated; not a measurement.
{"step": "cyclo[C(CH3)(SiCl2)CHCHCHCH]* → cyclo[C(CH3)(SiCl)CHCHCHCH]* + Cl*", "face": "ZrSi₂(021)", "about": "Part of a network of reactions for the thermal atomic layer deposition of ZrSi2 on itself. The slab was cut from the crystal at rev-vdW-DF2's lattice (a = 3.698, b = 14.789, c = 3.674 Å), and is 8.9 Å thick, with its lowest 56% of atoms held and Si outermost. In rev-vdW-DF2 it had the lowest surface energy, by only 2.8%, of 36 endings of 9 low-index faces that aren't polar, each in its smallest cell, at chemical potentials midway between those of the film's equilibria with its two neighbouring solids. In rev-vdW-DF2's tests of this slab with Cl, CO and an adatom, a finer k-mesh than the energies' moved an energy of adsorption by up to 0.02 eV (1.3%), a wider cell (where the site was the same) by 0.03 eV (2.3%), and more held layers by 0.10 eV (7.1%), where the percentages are of those energies' mean size. By rev-vdW-DF2's static energies this ending would take up more Si even at the film's Si-poor limit, so a lone fragment here binds to a face that would probably be partly covered.", "method": "Plane-wave PAW DFT in our DFT code. rev-vdW-DF2 made the structures and vibrations, from starts that learned potentials proposed, and r²SCAN+rVV10, optB88-vdW and RPBE are single points on those structures. optB88-vdW is close kin to rev-vdW-DF2, so their agreement shows little, and RPBE has no dispersion, so it binds large fragments too weakly. A star marks what is adsorbed. Each fragment is alone in its cell on a clean face, where a film that grows is crowded and rough. Energies are electronic, with no zero-point energy unless they say so. The slab is Zr18Si36, with its lowest 30 atoms held, in a cell of 0.92 nm² by 27.5 Å, with a dipole correction. Its k-mesh is 2×2 shifted for structures and 3×3 for energies, which are extrapolated from a Gaussian smearing of 0.2 eV. Each energy had a search for lower electronic states. rev-vdW-DF2's also tested for a magnet, and the other methods have spin only where it found one. Wavenumbers are with the slab held still, so by the reduced mass the stretch of a bond to one of its atoms is too low, by up to about half where that atom is much the lighter. Reactants and products are each at their lowest found, and apart, from runs that aren't among those timed here. Atoms count as bonded within 1.22 times the sum of their covalent radii plus 0.1 Å, and hollows of different stacking aren't told apart.", "search": "The learned potential PET-MAD began 18 scans and 40 guesses with the bonds half made, and refined the lowest, which it also tried at 24 other places. Another learned potential climbed from 32 copies of the lowest tops. DFT tried 4 of the lowest paths, and a lower one may exist. Moves between sites and conformers are taken to be faster than the step. One calculator jumped between all these structures, which is the likely cause of any warning on its trajectory's energy.", "known_errors": ["Against 15 barriers of small molecules on Ru, Rh, Ir and NiAl, derived from measurements (three are those of functionals that match molecular beams, one of them RPBE), the mean absolute error was 0.41 eV (46% of the mean size) in rev-vdW-DF2, 0.50 (55%) in r²SCAN+rVV10, 0.35 (39%) in optB88-vdW and 0.16 (18%) in RPBE. On average rev-vdW-DF2 put the 7 from the gas 0.56 eV (77%) too low, the 5 splittings on the surface 0.29 eV (31%) too low and the 3 recombinations 0.28 eV (22%) too high. In rev-vdW-DF2, 29 differences between them of over 0.2 eV (0.87 on average) were 58% off, and 86% had the right sign. So rev-vdW-DF2 missed our pass mark (0.2 eV and 25%, with differences under 50% off and 85% right in sign). RPBE met it. Trends between faces are barely tested. No measured case had a halogen, a precursor or a large ligand, or was on Mo or a silicide.", "A random 162 steps were searched again on PET-MAD alone, about three times as hard and from another seed. In rev-vdW-DF2 its top was over 0.1 eV lower (about 14% of a typical barrier) in 24, and that much higher in 11. Only 10 of the lower ones were converged saddles that lead to the products, and those were at most 0.5 eV lower.", "As a test of the program alone, VASP made r²SCAN+rVV10 single points on the same structures for 1099 steps of smaller fragments without spin. Its barriers differed from our DFT code's by a mean 0.004 eV (0.6% of their mean size), and by at most 0.03."], "outcome": "The top is a saddle that was converged on DFT's forces, with a negative curvature along its mode. DFT relaxations from its two sides gave the structures before and after it. Those could stop at 0.05 eV/Å, so either may be a shelf and no true minimum.", "top_above_the_reactants_eV": {"rev-vdW-DF2": 0.3, "r²SCAN+rVV10": 0.51, "optB88-vdW": 0.38, "RPBE": 0.59, "range": "0.29 eV, 65% of their mean size (0.21 eV without RPBE)"}, "reaction_energy_eV": {"rev-vdW-DF2": -0.6, "r²SCAN+rVV10": -0.54, "optB88-vdW": -0.52, "RPBE": -0.63, "range": "0.11 eV, 19% of their mean size (0.08 eV without RPBE)", "signs": "agree"}, "rates": {"about": "By transition-state theory, at kT/h over the highest in free energy of the top and the two sides, with no tunnelling, diffusion or count of equivalent paths. Where two fragments meet, a constant is per site, and is to be multiplied by both coverages. The adsorbate's atoms vibrate harmonically on a rigid slab, with imaginary modes and those under 50 cm⁻¹ raised to that, which understates the entropy of what is loosely bound.", "°C": [200, 300, 400], "forward": {"rev-vdW-DF2_zero_point_change_to_the_top_eV": -0.02, "rev-vdW-DF2_prefactor_over_the_top_at_300_°C_per_s": "1.7e+12", "log10_rate_constant_per_s": {"rev-vdW-DF2": [9.2, 9.8, 10.1], "r²SCAN+rVV10": [7.0, 7.9, 8.6], "optB88-vdW": [8.3, 9.0, 9.5], "RPBE": [6.1, 7.2, 7.9], "range": [3.1, 2.6, 2.2], "range_without_RPBE": [2.2, 1.9, 1.5]}}, "backward": {"rev-vdW-DF2_zero_point_change_to_the_top_eV": 0.0, "rev-vdW-DF2_prefactor_over_the_top_at_300_°C_per_s": "1.3e+12", "log10_rate_constant_per_s": {"rev-vdW-DF2": [2.6, 4.2, 5.4], "r²SCAN+rVV10": [1.0, 2.9, 4.3], "optB88-vdW": [2.5, 4.2, 5.3], "RPBE": [-0.9, 1.4, 3.0], "range": [3.5, 2.8, 2.4], "range_without_RPBE": [1.6, 1.3, 1.1]}}}, "in_rev-vdW-DF2": {"apart": {"cyclo[C(CH3)(SiCl2)CHCHCHCH]*": "Si to 1 Si; Cl to 1 Zr; C to 1 Si; C to 1 Si and 1 Zr", "cyclo[C(CH3)(SiCl)CHCHCHCH]*": "Si to 1 Si and 1 Zr; C to 1 Si and 1 Zr; H to 1 Zr; C to 1 Si", "Cl*": "Cl to 1 Si and 1 Zr"}, "along_the_path": {"before": {"eV_against_the_top_on_the_structures_mesh": -0.24, "parting_Si6–Cl8_Å": 2.17, "bonded": "Si to 1 Zr; C to 1 Si (×2); C to 1 Zr (×2)"}, "top": {"eV_against_the_top_on_the_structures_mesh": 0.0, "parting_Si6–Cl8_Å": 2.7, "bonded": "Si to 1 Si and 1 Zr; Cl to 1 Si and 1 Zr; C to 1 Si (×2); C to 1 Zr (×2)"}, "after": {"eV_against_the_top_on_the_structures_mesh": -0.28, "parting_Si6–Cl8_Å": 4.59, "bonded": "Si to 2 Si and 1 Zr; Cl to 1 Si and 1 Zr; C to 1 Si (×2); C to 1 Zr"}}, "at_the_top": {"bonds_to_the_slab_Å": {"Si6–Si(s)": [2.64], "Si6–Zr(s)": [2.65], "Cl8–Si(s)": [2.67], "Cl8–Zr(s)": [2.98], "C9–Si(s)": [2.02], "C11–Zr(s)": [2.85], "C13–Zr(s)": [2.85], "C15–Si(s)": [2.01]}, "own_bonds_Å": {"C1–C5": 1.53, "C5–Si6": 1.91, "Si6–Cl7": 2.11, "Si6–Cl8": 2.7, "C5–C9": 1.57, "C9–C11": 1.49, "C11–C13": 1.37, "C5–C15": 1.57, "C13–C15": 1.48}, "bader_charge_e": -1.75, "bader_charges_e": {"C1": 0.02, "C5": -0.59, "Si6": 1.32, "Cl7": -0.74, "Cl8": -0.63, "C9": -0.52, "C11": -0.13, "C13": -0.13, "C15": -0.53}, "work_function_eV": {"clean": 4.95, "with_it": 4.55}, "d_band_centre_of_the_bonded_atoms_when_clean_eV": 1.3, "largest_move_of_a_slab_atom_Å": 0.23, "wavenumbers_cm-1": "77i 46 81 102 109 135 158 164 186 192 217 272 278 297 336 395 449 487 601 625 734 739 773 828 869 882 949 975 995 1012 1028 1040 1085 1097 1174 1219 1266 1354 1431 1437 1475 2928 2947 2964 2970 2980 2992 3014", "structure_Å": "C1 0.00 0.00 3.52; H2 0.88 0.54 3.90; H3 0.00 -1.00 3.97; H4 -0.91 0.54 3.85; C5 0.04 -0.09 1.99; Si6 1.61 -0.91 1.26; Cl7 2.53 -1.95 2.85; Cl8 3.06 1.34 1.64; C9 -1.27 -0.79 1.46; H10 -1.59 -1.62 2.10; C11 -2.22 0.36 1.39; H12 -3.32 0.25 1.47; C13 -1.55 1.55 1.33; H14 -2.03 2.54 1.39; C15 -0.08 1.34 1.37; H16 0.46 2.10 1.95; Zr(s) 1.43 -1.13 -1.37; Si(s) 3.88 -0.56 -0.04; Zr(s) 3.36 1.95 -1.26; Si(s) -1.22 -1.49 -0.43; Zr(s) -3.61 0.05 -1.08; Zr(s) -1.64 3.05 -1.09; Si(s) 0.65 1.43 -0.49"}}, "run_times": ["a search for a fragment's poses with the learned potential PET-MAD (70 atoms): 462 s on 16 vCPUs (Intel Xeon).", "a search for a step's saddles with the learned potential PET-MAD (70 atoms): 509 s on 16 vCPUs (Intel Xeon).", "rev-vdW-DF2 search for a saddle and its ends in our DFT code, with the learned potential PET-MAD choosing the steps, 2 runs (70 atoms): 313 to 896 s each on 16 vCPUs (AMD EPYC, Intel Xeon).", "rev-vdW-DF2 relaxation of a slab in our DFT code (54 atoms): 18 s on 16 vCPUs (AMD EPYC).", "rev-vdW-DF2 single point on a slab in our DFT code, with a search for lower electronic states, 3 runs (54 to 70 atoms): 10 to 330 s each on 16 vCPUs (AMD EPYC, Intel Xeon).", "r²SCAN+rVV10 single point on a slab in our DFT code, with a search for lower electronic states, 2 runs (54 to 70 atoms): 149 to 227 s each on 16 vCPUs (Intel Xeon).", "optB88-vdW single point on a slab in our DFT code, with a search for lower electronic states, 2 runs (54 to 70 atoms): 40 to 75 s each on 16 vCPUs (AMD EPYC, Intel Xeon).", "RPBE single point on a slab in our DFT code, with a search for lower electronic states, 2 runs (54 to 70 atoms): 39 to 42 s each on 16 vCPUs (Intel Xeon).", "searches for saddles and their ends with a learned potential, and not DFT (70 atoms): 28 s on one shared H100.", "rev-vdW-DF2 force constants of an adsorbate by finite differences in our DFT code, 3 runs (70 atoms): 290 to 1,326 s each on 16 vCPUs (AMD EPYC, Intel Xeon)."]}